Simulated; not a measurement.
{"formula": "HfTiTaNb", "space_group": "P4mm", "property": "orbital make-up of the electronic states", "method": {"name": "r²SCAN, with Löwdin's projections of the states", "program": "our DFT code", "known_error": "In our tests on 61 crystals, our DFT code and VASP agreed within 0.05 eV on a centre and 1 point on a share nine times in ten, but another choice of orbitals often changes a share by 10 to 60% of itself, and typically moves a centre by 0.1 eV, or by 0.3 for an early metal's d and 0.7 for a metal's p."}, "notes": ["Our DFT code projects the states on free atoms' orbitals, made orthogonal by Löwdin's method, and our own script averages over energy, so counts and shares are approximate.", "A shell's centre is the mean energy of the middle 80% of its filled states, over all its element's atoms, and its marks are the means around their 10% and 90% points. Its count includes its share of the bonds, so a formally empty shell has one too.", "Energies are from the Fermi level, and states are counted down to −17 eV. A shell may have gaps between its marks, so its centre is a mean and needn't be a level. Weight in a distant band can pull a mark far out, and the centre too.", "Densities of states are of both spins, and are converged to about 5%, except beside narrow peaks and in dips. Those at the Fermi level are averaged over about 0.1 eV, so beside a steep edge they take in its tail.", "The rest of the states lies in shells that aren't named, such as most elements' outer s, or in no orbital, as between the atoms. Most metals' empty p shells aren't projected on, so their neighbours' counts and shares take in part of that weight.", "These states are calculated without spin–orbit coupling, which would split Hf 5d and Ta 5d."], "caution": "The crystal's structure or ground state is in some doubt; see the notes after the results.", "values": {"filled_shells": {"Hf 5d": {"electrons_per_atom": 3.0, "centre_eV": -1.52, "lower_mark_eV": -3.4, "upper_mark_eV": -0.3}, "Ti 3d": {"electrons_per_atom": 2.8, "centre_eV": -1.15, "lower_mark_eV": -2.8, "upper_mark_eV": -0.2}, "Ta 5d": {"electrons_per_atom": 4.0, "centre_eV": -1.69, "lower_mark_eV": -3.4, "upper_mark_eV": -0.4}, "Nb 4d": {"electrons_per_atom": 4.5, "centre_eV": -1.7, "lower_mark_eV": -3.3, "upper_mark_eV": -0.5}}, "states_at_the_fermi_level_per_eV_per_atom": 1.14, "mean_states_per_eV_per_atom_in_ranges_from_the_fermi_level": {"−1.5 to 0 eV": 1.47, "−0.3 to 0 eV": 1.26, "0 to 0.3 eV": 1.19, "0 to 1.5 eV": 0.89}, "shares_at_the_fermi_level_percent": {"Ta 5d": 22, "Ti 3d": 22, "Hf 5d": 20, "Nb 4d": 18, "the rest": 17}, "states_at_the_fermi_level_per_eV_per_atom_of_its_element": {"Hf 5d": 0.92, "Ti 3d": 1.02, "Ta 5d": 1.02, "Nb 4d": 0.83}}, "structure": {"cell": {"a": 3.342, "c": 6.82}, "sites": [["Hf", "1a", 0, 0, 0], ["Ti", "1b", 0.5, 0.5, 0.2802], ["Ta", "1b", 0.5, 0.5, 0.7283], ["Nb", "1a", 0, 0, 0.5032]], "relaxed_in": "r²SCAN", "starting_structure": "a calculated one from the Alexandria database"}, "ground_state": {"method": "r²SCAN", "program": "our DFT code", "energy_above_hull_meV_per_atom": 67, "magnetic_order": "antiferromagnetic"}, "notes_on_the_results": {"notes": ["Within 1.5 eV of the Fermi level the density of states, per eV and atom and averaged over about 0.1 eV, is highest (1.87) at −1.25 eV. It stays above half of that from −1.48 to +0.83 eV. Within 1.5 eV of the Fermi level it is lowest (0.42) at the upper end of that range.", "The remaining notes are on the crystal's structure and ground state.", "Only some starts reach its moments, and DFT often gives such a metal moments that the real one lacks, so this one's may not be real."]}, "run_times": {"this_property": ["Our DFT code, r²SCAN single point with density of states (8 atoms, 320 k-points, 1,960-point k-mesh for the density of states, spin-polarised): 38 s on 16 vCPUs (AMD EPYC)."]}}